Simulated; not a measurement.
{"formula": "Sc4Co2CuGa", "space_group": "R-3m", "property": "magnetocrystalline anisotropy and orbital moments", "method": {"name": "r²SCAN with spin–orbit coupling, in the projected form, by second variation, summed by tetrahedra", "program": "dft", "known_error": "On 20 ferromagnetic metals in our tests, given their measured structures and orders, it had the measured easy direction for 16 and the anisotropy constant within a factor of two for 10, but another order can reverse its sign. r²SCAN has no unique form for spins that can tilt. On 60 random magnets with small cells, in the DFT code but with smearing, older PAW data and coarser k-meshes, the spin–orbit part in its multicollinear form, which we trust less, differed from the projected form's by a median of 21%, and had the other sign for 6. In the projected form, second variation came within 10% of self-consistent runs for 56 of the 58 of those that had both."}, "notes": ["The anisotropy is for 0 K, and includes the dipolar energy. We haven't tested the orbital moments against measurements.", "An element's sites are numbered as they come in the structure.", "The remaining notes are on the crystal's structure and ground state.", "r²SCAN puts the magnetic metals Cr, Fe and Co too low in energy beside many of their compounds, so one that has been made can seem unstable, most of all where that element is among its competing phases.", "r²SCAN can give a metal moments that are too large, or that the real one lacks, and can choose the wrong order."], "values": {"anisotropy_constant_MJ_per_m3": 0.026, "anisotropy_energy_meV_per_magnetic_atom": 0.011, "easy_axis": "c", "direction_is_clear_of_the_k_point_error": true, "spin_magnetisation_T": 0.12, "orbital_moments_μB": {"spins along c": {"Sc1": -0.005, "Sc2": -0.006, "Co": 0.055, "Cu": -0.002, "Ga": -0.002}, "spins along a": {"Sc1": -0.005, "Sc2": -0.005, "Co": 0.055, "Cu": -0.002, "Ga": -0.001}}}, "structure": {"cell": {"a": 4.565, "c": 22.416}, "sites": [["Sc", "6c", 0, 0, 0.1227], ["Sc", "6c", 0, 0, 0.3732], ["Co", "6c", 0, 0, 0.2483], ["Cu", "3a", 0, 0, 0], ["Ga", "3b", 0, 0, 0.5]], "relaxed_in": "r²SCAN", "starting_structure": "a calculated one from the Alexandria database"}, "ground_state": {"method": "r²SCAN", "program": "dft", "energy_above_hull_meV_per_atom": 29, "magnetic_order": "ferromagnetic"}, "notes_on_the_results": {"notes": ["Spin–orbit coupling is added to the collinear state by second variation. In r²SCAN the spin moments within atomic spheres are Sc1 −0.20, Sc2 −0.21, Co 1.54, Cu −0.04, Ga 0.03 μB.", "The easy axis is c. Spins at right angles to it, along a, cost 0.0111 meV per magnetic atom more, so K = 0.0264 MJ/m³, to within about 0.0043 from the k-points and how they are summed.", "In meV per magnetic atom, the energy along a less that along c is made of +0.0102 from spin–orbit coupling in second variation with smearing, +0.0007 from removing the smearing and +0.0002 from the dipolar fields between the atoms (without a sample's shape). Half the change in each element's spin–orbit energy is Sc −0.0038, Co +0.0048, Cu +0.0086, Ga +0.0005. That splits what two elements cause together equally between them, and would add up to the first part if second order were exact.", "Orbital moments are means over a site's atoms, projected on orthogonalised (Löwdin) atomic orbitals, in second variation, and positive where parallel to the atom's spin.", "The anisotropy field 2|K|/M would be 0.55 T and the hardness 1.52, but no field, magnetic hardness or energy product is given as a value where μ₀M is under 0.2 T.", "The dipolar part is summed over the spin density of the run without spin–orbit coupling. It leaves out each atom's field on itself, taking an atom to be all the points that lie nearest to it. With touching spheres as the atoms, it would be +0.0003 meV per magnetic atom, in place of +0.0002.", "In its projected form, r²SCAN sees the spin density only along the direction that is being tested, so a tilt of the spins away from that direction has no exchange field.", "The finest k-mesh has 2,048 points. The directions' energies are summed on it by tetrahedra, which have no smearing but converge more slowly with the k-mesh. The density, the spin and orbital moments and the elements' shares have a Gaussian smearing of 0.1 eV. The PAW data and the cutoff, of 561 eV, are the defaults of the DFT code."]}, "run_times": {"this_property": ["r²SCAN single point (8 atoms, 256 k-points, spin-polarised): 62 s on 4 vCPUs (Intel Xeon).", "NumPy and SciPy, dipolar sum over the spin density: 9 s on 4 vCPUs (Intel Xeon).", "r²SCAN single point with force-theorem magnetic anisotropy, continued from the converged state (8 atoms, 256 k-points, 2,048-point k-mesh for the non-self-consistent bands, spin-polarised): 5.2 min on 4 vCPUs (Intel Xeon).", "Together these used 25 vCPU-minutes."]}}